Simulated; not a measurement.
{"formula": "Ca2SbF", "space_group": "Cmce", "property": "refractive index and optical absorption", "method": {"name": "r²SCAN+rVV10 by independent particles, moved to HSE06's gap, without excitons, local fields, phonons or spin–orbit coupling", "program": "dft", "known_error": "In our tests on 54 crystals with direct gaps over 1.2 eV, it missed the refractive index measured below the gap by 3% on average, while Abbe numbers were about a quarter too high, and absorption near the edge was often only half the measured."}, "notes": ["If p, d or f levels of Sb form a band edge, spin–orbit coupling mixes them, which can brighten a weak or forbidden transition, though not one that parity forbids, and can shrink the spread between polarisations.", "The onsets share the error of HSE06's gap. In our tests on 150 semiconductors to which it gave 1 to 4 eV, HSE06 missed the measured gap by 0.3 eV on average, and was up to about 1 eV too narrow in ionic ones.", "Coordinates of k are in the reciprocal axes of the conventional cell.", "The remaining notes are on the crystal's structure and ground state.", "The gap in r²SCAN+rVV10 is typically 20 to 30% too narrow, by our tests."], "caution": "Some of these results are doubtful; see the notes after them.", "structure": {"cell": {"a": 6.708, "b": 13.406, "c": 8.82}, "sites": [["Ca", "8e", 0.25, 0.1541, 0.25], ["Ca", "8f", 0, 0.1148, 0.6081], ["Sb", "8f", 0, 0.1668, 0.9416], ["F", "8f", 0, 0.0569, 0.3593]], "relaxed_in": "r²SCAN+rVV10", "starting_structure": "a calculated one from the Alexandria database"}, "values": {"refractive_index_at_long_wavelengths": 2.68, "electronic_permittivity": 7.17, "refractive_index_at_589_nm": 3.2, "refractive_index_at_589_nm_by_polarisation": {"along a": 3.31, "along b": 2.8, "along c": 3.45}, "birefringence_at_long_wavelengths": 0.331, "birefringence_at_589_nm": 0.649, "abbe_number": null, "onset_of_direct_absorption_at_1_per_μm_eV": 1.85, "onset_above_band_gap_eV": 0.24, "onset_of_direct_absorption_at_10_per_μm_eV": 2.59, "direct_absorption_at_589_nm_per_μm": 3.4, "efficiency_of_an_ideal_solar_cell_0.5_μm_thick_by_direct_absorption_percent": 23.0}, "ground_state": {"method": "r²SCAN+rVV10", "program": "dft", "energy_above_hull_meV_per_atom": 83, "magnetic_order": "none"}, "notes_on_the_results": {"notes": ["Every transition is moved up by 0.38 eV, which makes the least direct gap 1.67 eV, as in HSE06. The band gap in HSE06 is 1.61 eV, and without phonons nothing is absorbed between the two.", "The transition across r²SCAN+rVV10's least direct gap, at the zone-boundary point k = (0, 1, 0), is weak: its Kane energy 2|p|²/m is 0.27 eV, as a mean over polarisations (0.82 along a, 0.00 along b and 0.00 along c). The first transition at that point whose mean Kane energy is 1 eV or more lies 0.18 eV higher.", "Some polarisation reaches 1 per μm at 1.74 eV, and at 2.47 eV all of them do, a spread of 0.72 eV. By axis, it is first reached at 1.74 eV along a, 2.47 eV along b and 1.85 eV along c.", "Up to 9 eV, the mean ε₂, smoothed by 0.1 eV, has a peak of 13 at 3.4 eV.", "Light of 589 nm lies above the direct gap, so the index there is the real part of a complex one, which we haven't tested and which can change fast with the wavelength. The mean index rises by 0.4842 from 656 to 486 nm, for an Abbe number of 4.5, which doesn't count, since the crystal absorbs at or near those wavelengths.", "Sunlight (AM1.5G) offers 25.1 mA/cm² above the band gap of 1.61 eV, of which a film 500 nm thick on a mirror, with no reflection at its front, absorbs 19.1 by direct transitions. With only the radiative loss of a perfect absorber with that gap, a film's efficiency would be 23.0%."]}, "run_times": {"this_property": ["HSE06 single point with band energies (16 atoms, 45 k-points, bands at 5 k-points): 34 s on 16 vCPUs (AMD EPYC).", "r²SCAN+rVV10 single point with independent-particle optics (16 atoms, 72 k-points, 36-point k-mesh for the optics, 197 bands, k·p interpolation between the k-points): 1.8 min on 4 vCPUs (AMD EPYC).", "r²SCAN+rVV10 single point with independent-particle optics (16 atoms, 72 k-points, 1 k-point for the optics, 64 empty bands): 44 s on 4 vCPUs (AMD EPYC).", "Together these used 19 vCPU-minutes."]}}